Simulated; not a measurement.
{"formula": "BaGaSb3", "space_group": "Cc", "property": "relaxed structure and formation energy", "method": {"name": "r²SCAN+rVV10", "program": "dft"}, "notes": ["The values with spin–orbit coupling rest on a further run, with no atom moved. All the others leave it out.", "The hull is built from a list of measured and predicted phases of these elements, in the same method. Most of those were relaxed by a learned potential and then loosely by DFT, which in a few left the potential's cell as it was.", "A label such as Sb1 counts that element's sites, in the structure's order.", "The formation energy is relative to bcc Ba, α-Ga and rhombohedral Sb.", "Our list of phases has no other structure of this formula, so none was compared.", "Without spin–orbit coupling, a narrow gap in r²SCAN+rVV10 of a compound of Sb, Te, Hg or Tl can be too wide as well as too narrow."], "values": {"formation_energy_eV_per_atom": -0.51, "energy_above_hull_meV_per_atom": 114, "cohesive_energy_eV_per_atom": 3.24, "band_gap_eV": 0.89, "gap_is_direct": false, "least_direct_gap_eV": 0.96, "density_g_per_cm3": 5.6, "volume_Å3_per_atom": 33.96, "magnetic_order": "none", "formation_energy_with_spin_orbit_eV_per_atom": -0.511, "band_gap_with_spin_orbit_eV": 0.79, "least_direct_gap_with_spin_orbit_eV": 0.79, "dimensions_of_bonding": 3, "is_polar": true, "nearest_neighbours_Å": {"Ga–Sb": 2.63, "Ba–Sb": 3.4}, "neighbours": {"Ba": "8 Sb at 3.40 to 3.91 Å and 2 Ga at 3.64 and 4.03 Å [2 more Sb at 4.22 to 4.33 Å]", "Ga": "4 Sb at 2.63 to 2.73 Å and 2 Ba at 3.64 and 4.03 Å [2 more Sb at 3.99 to 4.01 Å]", "Sb1": "1 Ga at 2.63 Å, 1 Sb at 2.85 Å (Ga–Sb–Sb 118°) and 3 Ba (1 at 3.40, 1 at 3.42 and 1 at 3.46 Å)", "Sb2": "2 Ga at 2.68 and 2.73 Å (106° apart), 1 Sb at 3.01 Å and 3 Ba (1 at 3.64 and 2 at 3.91 Å) [2 more Sb at 3.69 to 3.75 Å]", "Sb3": "1 Ga at 2.69 Å, 2 Sb at 2.85 and 3.01 Å and 2 Ba at 3.62 and 3.91 Å [2 more Sb at 3.62 to 3.75 Å]"}, "lowest_mixture_of_other_formulas": [{"formula": "BaSb2", "space_group": "P2_1/m", "share_of_atoms": 0.6, "formation_energy_eV_per_atom": -0.903, "structure_is_from": "the Materials Project"}, {"formula": "GaSb", "space_group": "F-43m", "share_of_atoms": 0.4, "formation_energy_eV_per_atom": -0.206, "structure_is_from": "the Materials Project"}], "energy_above_that_mixture_meV_per_atom": 114}, "structure": {"cell": {"a": 8.126, "b": 9.733, "c": 8.596, "beta": 92.48}, "sites": [["Ba", "4a", 0, 0.1475, 0], ["Ga", "4a", 0.0373, 0.4833, 0.5613], ["Sb", "4a", 0.2956, 0.3663, 0.1441], ["Sb", "4a", 0.3366, 0.0142, 0.3013], ["Sb", "4a", 0.4886, 0.2541, 0.9053]], "relaxed_in": "r²SCAN+rVV10", "before_relaxation": {"source": "a calculated one from the Alexandria database", "space_group": "Cc", "cell": {"a": 8.139, "b": 9.907, "c": 8.751, "beta": 91.36}, "sites": [["Ba", "4a", 0, 0.1431, 0], ["Ga", "4a", 0.0387, 0.4887, 0.5653], ["Sb", "4a", 0.2995, 0.3582, 0.1452], ["Sb", "4a", 0.3362, 0.0257, 0.3092], ["Sb", "4a", 0.4932, 0.2448, 0.9009]]}}, "notes_on_the_results": {"notes": ["DFT reaches this structure both by itself and after a learned potential has taken the relaxation's first steps. No distortion of lower symmetry was looked for, except any that an order of spins or orbitals brings, so the crystal may be unstable against one.", "No moments survive from a start with parallel spins.", "The band gap is indirect, from Γ to a point near k = (0, 0.76, 0). The least direct gap lies at a point near k = (0, 0.76, 0). Here k is in the reciprocal axes of the conventional cell."], "on_the_method": {"known_error": "On compounds with a large volume per atom in our tests, it missed measured formation enthalpies by 0.06 eV per atom and volumes by 1.7% on average. Its competing phases and elements may have used any of our builds. Put on one zero, their energies agreed within 0.13 meV per atom in nine of ten, but about one magnetic run in fifty ended in another state."}}, "run_times": {"relaxation_and_ground_state": ["The learned potential PET-MAD, first guess at the structure, which DFT may not use (10 atoms): 10 s on 4 vCPUs (AMD EPYC).", "r²SCAN+rVV10 single point, 3 runs (10 atoms): from 14 s (36 k-points) to 22 s (30 k-points, spin-polarised) on 4 vCPUs (AMD EPYC), summing to 57 s.", "r²SCAN+rVV10 single point (10 atoms, 135 k-points): 10 s on 16 vCPUs (AMD EPYC).", "r²SCAN+rVV10 relaxation, 3 runs (10 atoms): from 11 s (30 k-points, 7 steps) to 16 s (30 k-points, 9 steps) on 16 vCPUs (AMD EPYC), summing to 41 s.", "r²SCAN+rVV10 single point with band energies, 3 runs (10 atoms, 75 k-points): from 10 s (bands at 21 k-points) to 23 s (bands at 136 k-points) on 16 vCPUs (AMD EPYC), summing to 47 s.", "r²SCAN+rVV10+SOC single point with band energies (10 atoms, 36 k-points, bands at 13 k-points): 20 s on 16 vCPUs (AMD EPYC).", "Together these used 36 vCPU-minutes."]}}